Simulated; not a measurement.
{"material": "amorphous Ge₃₂As₁₂Se₂₈Te₂₈", "nominal_atomic_percent": {"As": 12.0, "Ge": 32.0, "Se": 28.0, "Te": 28.0}, "how_its_cells_were_made": "A learned potential (a NEP) cooled 6 melts of about 100 atoms (starting temperature 1200 K) at 0.7 K/ps, under 0.3 GPa, and another, PET-MAD, annealed them. VASP, in r²SCAN+rVV10 without spin, then relaxed each glass's atoms and volume at 0 K. The melts were cooled under a load, which was chosen to bring six trial glasses near their measured densities. So fast a quench leaves more disorder than a real glass has, and the composition may really crystallise or unmix.", "cell": "Number 4 of 6. One cell's values scatter about the glass's.", "atoms_in_the_cell": {"As": 12, "Ge": 32, "Se": 28, "Te": 28}, "structure": {"method": "A learned potential's quench, last relaxed in r²SCAN+rVV10 by our DFT code.", "cubic_cell_side_angstrom": 14.669, "positions_angstrom": {"As": [[10.68, 10.88, 10.5], [2.72, 13.13, 9.71], [11.18, 2.2, 9.14], [8.34, 11.31, 11.12], [14.23, 5.21, 13.24], [11.6, 9.73, 12.48], [4.59, 10.72, 11.06], [0.56, 4.4, 4.02], [6.15, 1.72, 2.81], [10.04, 6.33, 14.36], [5.94, 4.05, 6.01], [8.38, 14.09, 4.4]], "Ge": [[14.06, 14.38, 2.55], [11.59, 0.51, 5.93], [7.18, 3.68, 3.92], [9.34, 1.42, 5.61], [1.33, 2.21, 0.79], [5.03, 7.23, 13.65], [14.07, 14.36, 13.37], [2.17, 13.09, 7.24], [3.65, 9.87, 0.44], [4.85, 2.16, 0.54], [1.82, 11.48, 3.2], [11.85, 2.4, 12.4], [8.64, 14.16, 8.44], [5.0, 3.47, 10.35], [6.62, 5.73, 12.29], [12.76, 4.08, 6.5], [0.58, 11.89, 9.76], [2.57, 9.41, 11.57], [1.09, 5.73, 2.01], [3.07, 1.66, 8.75], [7.3, 10.73, 8.92], [8.16, 11.4, 2.96], [1.27, 9.6, 6.75], [12.02, 8.85, 5.65], [6.44, 7.13, 3.97], [10.07, 10.0, 14.39], [4.05, 6.55, 4.27], [0.83, 6.24, 5.64], [10.2, 8.91, 9.15], [10.94, 7.36, 12.21], [10.32, 10.06, 3.34], [3.26, 13.81, 14.55]], "Se": [[8.41, 4.71, 13.67], [14.51, 13.01, 0.65], [8.71, 9.5, 7.43], [11.79, 0.34, 13.64], [2.94, 3.97, 9.23], [13.5, 1.78, 6.59], [2.37, 4.34, 0.59], [12.37, 3.96, 14.12], [0.92, 9.53, 9.84], [7.11, 5.49, 2.37], [8.28, 1.75, 7.75], [9.49, 3.4, 4.33], [3.89, 4.19, 4.67], [8.55, 8.18, 0.09], [13.24, 2.39, 10.49], [5.15, 1.15, 9.78], [14.55, 12.29, 7.46], [14.01, 2.03, 2.06], [5.0, 3.89, 12.67], [11.73, 11.1, 5.04], [1.33, 0.41, 9.83], [9.22, 7.26, 10.55], [3.0, 0.87, 1.82], [2.72, 7.41, 2.5], [10.26, 7.87, 4.42], [14.63, 5.16, 7.56], [0.94, 13.61, 4.15], [5.49, 9.26, 9.39]], "Te": [[11.07, 13.4, 7.79], [9.62, 2.9, 11.18], [8.21, 0.43, 1.96], [12.03, 9.93, 1.4], [13.12, 6.36, 11.18], [13.39, 12.94, 11.3], [8.59, 12.01, 0.36], [3.25, 11.23, 5.65], [3.02, 7.29, 6.65], [4.18, 12.15, 1.86], [6.96, 6.43, 6.41], [12.45, 8.14, 8.09], [5.76, 9.82, 13.25], [13.98, 6.95, 0.56], [5.88, 0.08, 4.92], [1.15, 1.57, 12.96], [12.7, 5.0, 4.06], [6.14, 9.52, 3.09], [3.05, 6.91, 11.88], [8.5, 13.92, 11.04], [5.69, 0.11, 13.82], [10.81, 4.58, 8.07], [6.55, 12.82, 7.55], [14.42, 8.44, 4.57], [6.96, 4.97, 9.71], [2.64, 0.84, 6.31], [1.69, 10.84, 13.5], [11.63, 14.19, 3.46]]}}, "density": {"method": "The volume that VASP's r²SCAN+rVV10 gave after the learned potential's quench.", "known_error": "It was about 4% under the measured density in 32 chalcogenide glasses and films.", "g_per_cm3": 4.74}, "thermal_conductivity": {"method": "Calculated by the harmonic theory of Allen and Feldman, in r²SCAN+rVV10 without spin, by our plane-wave PAW DFT code. That relaxed the cell's atoms again at its volume, to 0.003 eV/Å, and found its force constants by perturbation theory, at 300 eV and Γ. They were interpolated to 4×4×4 wavevectors, with the long-ranged forces of the Born charges. A mode's diffusivity sums its couplings to the others by the heat flux, and we gave that sum's delta function a Gaussian's standard deviation of 0.37 meV, which is four spacings of the lower half of the modes. The modes have Bose–Einstein statistics, and the structure is frozen at every temperature. Anharmonicity, the long free paths of sound waves, any electrons' heat and a film's interfaces are left out.", "known_error": "It usually reads low, and it failed its check on changes. For about 35 chalcogenide glasses and films at room temperature, it gave a median of about 0.75 of the measured value, and 0.6 to 1.15 for eight in ten. Most bulk selenides read about 0.7, as did Ge₂Sb₂Te₅, the best-measured film, while one laboratory's films and two Te-rich glasses mostly read high. It followed the changes among bulk Ge–Ga–Se glasses, but among like tellurides it did worse than assuming none. Other temperatures are unchecked, and many such glasses soften or crystallise below 600 K.", "at_300_k_w_per_m_k": 0.136, "along_x_y_and_z_at_300_k_w_per_m_k": [0.125, 0.15, 0.133], "by_temperature_w_per_m_k": {"100 K": 0.125, "150 K": 0.131, "200 K": 0.134, "250 K": 0.135, "300 K": 0.136, "400 K": 0.137, "500 K": 0.137, "600 K": 0.138}}, "dielectric_response": {"method": "Perturbation theory in r²SCAN+rVV10 by our DFT code, on one shifted k-point, with the ions' part from the harmonic modes at Γ. One soft mode can dominate that part in a cell.", "known_error": "These weren't checked against measurements, and defect levels in a quenched cell's gap can inflate them. In 99 chalcogenide cells the electronic constant was a median 6% above that of a method in VASP, and the static one 9%. In this cell, the program warned that the k-points may be too few for this response.", "electronic_dielectric_constant": 9.71, "static_dielectric_constant": 13.3, "mean_born_charges_e": {"As": 0.41, "Ge": 2.08, "Se": -1.63, "Te": -0.92}}, "run_times": ["r²SCAN+rVV10 relaxation, perturbation theory with a field and Allen–Feldman sums in our DFT code (100 atoms): 1,112 s on 16 vCPUs (AMD EPYC)."]}